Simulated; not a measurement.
{"formula": "Zr4Ti2Sn3C3", "space_group": "C2/c", "property": "Mössbauer parameters", "of": {"nucleus": "119Sn"}, "method": {"name": "r²SCAN", "program": "dft", "known_error": "In our tests its isomer shifts missed 27 measured ones by 0.12 mm/s on average, and its splittings were typically a quarter off, and too large for tin(II)."}, "notes": ["The parameters are for atoms at rest. Velocities are for the γ ray of 23.87 keV. The splitting has the sign of eQVzz, for the excited level's tabulated quadrupole moment Q of −132 mb (Stone, IAEA, INDC(NDS)-0833, 2021). A site's number counts its element's sites in the structure's order.", "The isomer shift is against CaSnO₃ or SnO₂, from the density at the nucleus by a straight line that is fitted to the measured shifts of 27 sites. How well it ranks similar crystals hasn't been tested.", "Spin–orbit coupling is left out, which can move the gradients at and beside Sn. In our tests it moved some heavy elements' by next to nothing, and Bi's in Bi₂Se₃ by over half."], "structure": {"cell": {"a": 9.951, "b": 5.743, "c": 14.688, "beta": 103.01}, "sites": [["Zr", "8f", 0.1124, 0.0821, 0.0867], ["Zr", "8f", 0.2205, 0.0836, 0.4132], ["Ti", "8f", 0.0579, 0.4165, 0.9224], ["Sn", "4e", 0, 0.895, 0.25], ["Sn", "8f", 0.1558, 0.4278, 0.2496], ["C", "4c", 0.25, 0.25, 0], ["C", "8f", 0.0805, 0.2586, 0.5]], "relaxed_in": "r²SCAN", "starting_structure": "a calculated one from the Open Quantum Materials Database"}, "values": {"sites": {"Sn1": {"isomer_shift_mm_per_s": 2.05, "quadrupole_splitting_mm_per_s": 2.41, "Vzz_1e21_V_per_m2": -29.1, "asymmetry": 0.03, "Vzz_axis": "at 36° to its shortest bond (to Ti)"}, "Sn2": {"isomer_shift_mm_per_s": 2.06, "quadrupole_splitting_mm_per_s": 2.44, "Vzz_1e21_V_per_m2": -29.4, "asymmetry": 0.03, "Vzz_axis": "at 36° to its shortest bond (to Ti)"}}, "mean_isomer_shift_mm_per_s": 2.06}, "ground_state": {"method": "r²SCAN", "program": "dft", "energy_above_hull_meV_per_atom": 24, "magnetic_order": "none"}, "notes_on_the_results": {"notes": ["By Löwdin's projections, Sn1's valence shell holds 1.45 s and 2.90 p electrons, of which the p orbital along the axis of Vzz holds 1.23 electrons, and the two across it 0.84 each on average; Sn2's valence shell holds 1.45 s and 2.90 p electrons, of which the p orbital along the axis of Vzz holds 1.23 electrons, and the two across it 0.83 each on average. These counts move charge from anions to cations, so they compare only between sites with like neighbours, and to about 0.03 electron. In our tests such counts followed large changes of a gradient, but not always those of about 10%. In a few test crystals an s electron was worth about +3.6 mm/s of shift, and a p electron −0.4."]}, "run_times": {"this_property": ["r²SCAN single point with electric field gradients, 2 runs (24 atoms): 44 s (243 k-points) and 53 s (484 k-points) on 16 vCPUs (Intel Xeon).", "r²SCAN single point (24 atoms, 243 k-points): 47 s on 16 vCPUs (Intel Xeon).", "Together these used 38 vCPU-minutes."]}}